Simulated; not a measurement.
{"formula": "C13H12Cl3N3Zn", "space_group": "P-1", "property": "relaxed structure and formation energy", "method": {"name": "r²SCAN+rVV10", "program": "dft", "known_error": "On molecular and organic crystals with hydrogen in our tests, none with a Hubbard U, it put 14 formation energies 0.1 eV per atom below their measured enthalpies, and made volumes 5% too small, on average. Its competing phases and elements may have used any of our builds. Put on one zero, their energies agreed within 0.13 meV per atom in nine of ten, but about one magnetic run in fifty ended in another state."}, "notes": ["The hull is built from a list of measured and predicted phases of these elements, in the same method. Most of those were relaxed by a learned potential and then loosely by DFT, which in a few left the potential's cell as it was.", "The formation energy leaves out zero-point energy, which matters with so much hydrogen, and in our tests those of compounds rich in N–H bonds lay 0.06 to 0.19 eV per atom below their measured enthalpies.", "The cohesive energy is relative to free atoms, and not to free molecules.", "An organic compound can lie far above the hull and still keep, since its bonds change only over high barriers.", "The groups are judged by their atoms' distances, and leave out bonds to metals.", "A label such as N1 counts that element's sites, in the structure's order.", "The formation energy is relative to N₂ molecules, H₂ molecules, hcp Zn, graphite and Cl₂ molecules.", "Our list of phases has no other structure of this formula, so none was compared."], "caution": "Some of these results are doubtful; see the notes after them.", "values": {"formation_energy_eV_per_atom": -0.265, "energy_above_hull_meV_per_atom": 152, "cohesive_energy_eV_per_atom": 4.9, "band_gap_eV": 1.9, "gap_is_direct": true, "least_direct_gap_eV": 1.9, "density_g_per_cm3": 1.8, "volume_Å3_per_atom": 11.03, "magnetic_order": "none", "covalent_groups_of_non_metals_per_formula_unit": {"C13H12N3": 1}, "dimensions_of_bonding": 0, "is_polar": false, "nearest_neighbours_Å": {"N–H": 1.01, "H–C": 1.08, "N–C": 1.34, "C–C": 1.36, "N–Zn": 2.09, "H–Cl": 2.11, "Zn–Cl": 2.22}, "neighbours": {"N1": "2 H at 1.01 Å (118° apart) and 1 C at 1.34 Å", "N2": "2 H at 1.02 Å (107° apart), 1 C at 1.43 Å and 1 Zn at 2.09 Å (C–N–Zn 121°)", "N3": "1 H at 1.03 Å and 2 C at 1.36 Å (C–N–C 124°)", "H1, H4, H7, H8, H10, H11 and H12": "1 C at 1.08 to 1.09 Å", "H2, H6 and H9": "1 N at 1.01 to 1.02 Å, facing 1 Cl at 2.25 to 2.45 Å (N–H···Cl 158 to 175°)", "H3": "1 N at 1.03 Å, facing 1 Cl at 2.11 Å (N–H···Cl 176°)", "H5": "1 N at 1.01 Å, facing 1 Cl at 2.65 Å (N–H···Cl 160°)", "Zn": "1 N at 2.09 Å and 3 Cl (1 at 2.22, 1 at 2.23 and 1 at 2.28 Å) [ZnNCl₃ tetrahedron, angles 104 to 118°]", "C1, C2, C7, C8, C11, C12 and C13": "1 H at 1.08 to 1.09 Å and 2 C at 1.36 to 1.44 Å (C–C–C 119 to 121°)", "C3, C4, C5 and C6": "1 N at 1.34 to 1.43 Å and 2 C at 1.38 to 1.44 Å", "C9 and C10": "3 C at 1.38 to 1.44 Å", "Cl1": "1 Zn at 2.22 Å", "Cl2": "1 H at 2.11 Å (bonded to another atom) and 1 Zn at 2.23 Å", "Cl3": "2 H at 2.25 and 2.27 Å (bonded to other atoms) and 1 Zn at 2.28 Å"}, "lowest_mixture_of_other_formulas": [{"formula": "C", "share_of_atoms": 0.391}, {"formula": "Zn(NH3)2Cl2", "space_group": "Ima2", "share_of_atoms": 0.344, "formation_energy_eV_per_atom": -0.771, "structure_is_by_analogy": true}, {"formula": "NH4Cl", "space_group": "P-43m", "share_of_atoms": 0.188, "formation_energy_eV_per_atom": -0.706, "structure_is_from": "the Materials Project"}, {"formula": "CH4", "space_group": "I-43m", "share_of_atoms": 0.078, "formation_energy_eV_per_atom": -0.258, "structure_is_from": "the Materials Project"}], "energy_above_that_mixture_meV_per_atom": 152}, "structure": {"cell": {"a": 6.56, "b": 9.527, "c": 12.057, "alpha": 85.92, "beta": 75.62, "gamma": 75.28}, "sites": [["N", "2i", 0.1965, 0.3267, 0.2871], ["N", "2i", 0.2481, 0.9541, 0.6324], ["N", "2i", 0.2361, 0.6231, 0.9521], ["H", "2i", 0.1664, 0.575, 0.1735], ["H", "2i", 0.2069, 0.2278, 0.3249], ["H", "2i", 0.1934, 0.7114, 0.0045], ["H", "2i", 0.206, 0.8781, 0.8515], ["H", "2i", 0.1439, 0.4149, 0.338], ["H", "2i", 0.2764, 0.9535, 0.545], ["H", "2i", 0.3067, 0.1094, 0.1441], ["H", "2i", 0.3303, 0.7133, 0.5124], ["H", "2i", 0.3607, 0.9995, 0.6516], ["H", "2i", 0.3754, 0.1312, 0.9346], ["H", "2i", 0.388, 0.2917, 0.759], ["H", "2i", 0.3781, 0.4621, 0.5891], ["Zn", "2i", 0.0373, 0.8849, 0.3114], ["C", "2i", 0.2138, 0.4786, 0.1214], ["C", "2i", 0.2471, 0.7876, 0.7938], ["C", "2i", 0.2338, 0.3414, 0.1731], ["C", "2i", 0.2537, 0.4905, 0.0033], ["C", "2i", 0.2716, 0.8097, 0.6775], ["C", "2i", 0.2692, 0.6461, 0.8374], ["C", "2i", 0.2951, 0.2149, 0.1027], ["C", "2i", 0.3184, 0.6921, 0.6029], ["C", "2i", 0.3137, 0.3655, 0.9313], ["C", "2i", 0.323, 0.5251, 0.7641], ["C", "2i", 0.3323, 0.2271, 0.9869], ["C", "2i", 0.3458, 0.3855, 0.8139], ["C", "2i", 0.3453, 0.5528, 0.6456], ["Cl", "2i", 0.0283, 0.3134, 0.5934], ["Cl", "2i", 0.0947, 0.885, 0.1209], ["Cl", "2i", 0.3075, 0.9649, 0.3543]], "relaxed_in": "r²SCAN+rVV10", "before_relaxation": {"source": "a measured one from the Crystallography Open Database", "space_group": "P-1", "cell": {"a": 6.704, "b": 9.633, "c": 12.172, "alpha": 85.76, "beta": 75.56, "gamma": 75.14}, "sites": [["N", "2i", 0.202, 0.3297, 0.2833], ["N", "2i", 0.235, 0.9502, 0.6369], ["N", "2i", 0.2369, 0.6276, 0.9532], ["H", "2i", 0.1914, 0.5599, 0.1651], ["H", "2i", 0.2, 0.224, 0.3], ["H", "2i", 0.2005, 0.7139, 0.0042], ["H", "2i", 0.2012, 0.8682, 0.846], ["H", "2i", 0.27, 0.373, 0.32], ["H", "2i", 0.27, 0.936, 0.55], ["H", "2i", 0.3098, 0.1329, 0.1342], ["H", "2i", 0.322, 0.7106, 0.5333], ["H", "2i", 0.36, 0.986, 0.65], ["H", "2i", 0.3617, 0.154, 0.9448], ["H", "2i", 0.375, 0.3181, 0.7694], ["H", "2i", 0.378, 0.4852, 0.5999], ["Zn", "2i", 0.0366, 0.8859, 0.3172], ["C", "2i", 0.2258, 0.4793, 0.12], ["C", "2i", 0.2361, 0.7912, 0.7972], ["C", "2i", 0.2423, 0.3452, 0.1698], ["C", "2i", 0.2598, 0.495, 0.0035], ["C", "2i", 0.2602, 0.8157, 0.6814], ["C", "2i", 0.2644, 0.6528, 0.8395], ["C", "2i", 0.2965, 0.2237, 0.1006], ["C", "2i", 0.31, 0.6951, 0.6107], ["C", "2i", 0.3142, 0.373, 0.9319], ["C", "2i", 0.3182, 0.5314, 0.7685], ["C", "2i", 0.3288, 0.2362, 0.9878], ["C", "2i", 0.3406, 0.3967, 0.8165], ["C", "2i", 0.341, 0.5609, 0.6503], ["Cl", "2i", 0.0205, 0.3192, 0.6029], ["Cl", "2i", 0.0721, 0.8903, 0.1256], ["Cl", "2i", 0.3047, 0.9629, 0.3583]]}}, "measured": ["Measured at 298 K: a = 6.704 Å, b = 9.633 Å, c = 12.172 Å, α = 85.76°, β = 75.56° and γ = 75.14° (Fiore et al., CrystEngComm, 2021; COD 7242893). The relaxed volume is 4.0% smaller. In the measured cell, the relaxed fractional coordinates put every atom but H within 0.15 Å of its measured place, and every H within 0.82 Å. A measured place of H is often rough, above all where it was found with X-rays, which hardly see H and put it too near the atom that it is bonded to. One C atom's nearest N in the measured crystal lies at 1.35 Å, and in the relaxed one those two lie 1.43 Å apart. Either the calculation or the measurement may be at fault, since published coordinates are often much less sure than the cell."], "notes_on_the_results": {"notes": ["DFT reaches this structure both by itself and after a learned potential has taken the relaxation's first steps. No distortion of lower symmetry was looked for, except any that an order of spins or orbitals brings, so the crystal may be unstable against one.", "The strongest bonds, judged by their lengths, form separate ZnC₁₃N₃H₁₂Cl₃ groups, and the shortest contact between those is H–Cl at 2.11 Å. Between atoms other than H it is N–Cl at 3.14 Å.", "No moments survive from a start with parallel spins.", "The band gap is direct, at the zone-boundary point k = (0, 0.5, 0.5). The valence bands are as high at the zone-boundary point k = (0, 0.5, 0), to within 0.01 eV. Here k is in the reciprocal axes of the conventional cell.", "In our tests on crystals of molecules, so narrow a gap in r²SCAN+rVV10 was typically 25 to 40% narrower than HSE06's, which may itself be too narrow."]}, "run_times": {"relaxation_and_ground_state": ["The learned potential PET-MAD, first guess at the structure, which DFT may not use (64 atoms): 35 s on 4 vCPUs (AMD EPYC).", "r²SCAN+rVV10 single point, 2 runs (64 atoms, 16 k-points, spin-polarised): 20 to 53 s each on 16 vCPUs (Intel Xeon).", "r²SCAN+rVV10 relaxation, 3 runs (64 atoms): from 39 s (12 k-points, 9 steps) to 85 s (16 k-points, 12 steps) on 16 vCPUs (Intel Xeon), summing to 3.4 min.", "r²SCAN+rVV10 single point with band energies, 2 runs (64 atoms, 18 k-points): 26 s (bands at 30 k-points) and 41 s (bands at 81 k-points) on 16 vCPUs (Intel Xeon).", "Together these used 94 vCPU-minutes."]}}